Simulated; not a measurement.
{"formula": "NaBrO3", "space_group": "P2_13", "property": "sound speeds, the Debye temperature, and rough estimates of the thermal conductivity", "method": {"name": "Christoffel's equation for sound, starting from the crystal as relaxed in rVV10", "program": "VASP 6.6.1", "run_in": "rVV10", "by_quantity": ["Debye temperature, longitudinal speed of sound, transverse speed of sound: rVV10, from the elastic constants"], "in_general": "The elastic constants, from strained cells in the ground state's own method, give the speeds and the Debye temperature. Cahill's model gives the conductivity of a glass, and Slack's formula a rough one for the crystal, with no scattering calculated and the anharmonicity guessed from Poisson's ratio. In our test on 51 measured crystals, with r²SCAN's elastic constants, Slack's was typically off by a factor of 2.6, either way. The ground state's own program gives the stresses. Our own scripts fit the elastic constants to them, and apply the published formulas."}, "structure": {"cell": {"a": 6.686}, "sites": [["Na", "4a", 0.0773, 0.0773, 0.0773], ["Br", "4a", 0.4035, 0.4035, 0.4035], ["O", "12b", 0.0097, 0.2185, 0.3986]], "relaxed_in": "rVV10", "starting_structure": "a measured one from the Crystallography Open Database"}, "values": {"longitudinal_sound_speed_of_a_polycrystal_in_km/s": 4.28, "shear_sound_speed_of_a_polycrystal_in_km/s": 2.42, "Debye_mean_of_the_sound_speeds_in_km/s": 2.68, "highest_sound_speed_in_any_direction_in_km/s": 4.45, "lowest_sound_speed_in_any_direction_in_km/s": 2.28, "acoustic_impedance_of_a_polycrystal_in_MRayl": 14.3, "Debye_temperature_from_the_elastic_constants_in_K": 324, "least_lattice_thermal_conductivity_at_300_K_by_Cahill's_model_in_W/(m_K)": 0.77, "lattice_thermal_conductivity_at_300_K_by_Slack's_formula_in_W/(m_K)": 1.5}, "notes_on_the_results": {"notes": ["Sound, from the elastic constants by VASP's rVV10: in a polycrystal 4.28 km/s lengthwise and 2.42 in shear, from a bulk modulus of 35.3 GPa, a shear modulus of 19.6 GPa and a density of 3.35 g/cm³. Its acoustic impedance is 14.3 MRayl.", "The three waves' speeds in km/s are 4.45, 2.28 and 2.28 along a. Over all directions they range from 2.28 to 4.45.", "Debye temperature: 324 K, from a mean speed of 2.68 km/s, which is over the single crystal's directions and weights the slowest waves most.", "Cahill's model gives 0.77 W/(m K) at 300 K for the conductivity that its lattice would have as a glass, which is roughly the least that it could have.", "Slack's formula gives 1.5 W/(m K) at 300 K, for 20 atoms in the primitive cell and a Grüneisen parameter of 1.58, which is only guessed from Poisson's ratio, 0.27. No scattering of phonons was calculated."]}, "run_times": {"this_calculation": ["The learned potential PET-OMat, finite-difference Hessian to precondition DFT's relaxation, 3 runs (20 atoms): 9 to 10 s each on 4 vCPUs (AMD EPYC), summing to 29 s.", "VASP, rVV10 relaxation in a fixed cell for the elastic constants, 3 runs (20 atoms, 54 k-points): from 2.3 min (2 steps) to 3.6 min (4 steps) on 32 vCPUs (AMD EPYC), summing to 8.7 min.", "Together these used 4.7 vCPU-hours."]}}